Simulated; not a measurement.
{"formula": "Ba12Pd6Sb", "space_group": "Im-3", "property": "Bader charges", "method": {"name": "r²SCAN, with Bader's analysis of the density", "program": "our DFT code", "known_error": "In our tests on over 100 crystals, our DFT code's and VASP's mean charges of an element differed by 0.01 e in the median, and by about 0.3 e at most, in perchlorates, where our DFT code's match a calculation with all the electrons."}, "notes": ["A Bader charge is not an oxidation state: in a salt it's usually smaller, and in an alloy it also counts how the atoms share the space.", "Our own script averages the atoms' charges, and gives any maximum of the density on a bond between two like atoms of a non-metal or metalloid to those atoms.", "The values leave out spin–orbit coupling.", "The remaining notes are on the crystal's structure and ground state.", "r²SCAN can give a metal moments that are too large, or that the real one lacks, and can choose the wrong order."], "caution": "Some of these results are doubtful; see the notes after them.", "values": {"mean_charges_e": null}, "structure": {"cell": {"a": 11.378}, "sites": [["Ba", "24g", 0, 0.1803, 0.3094], ["Pd", "12e", 0.1209, 0, 0.5], ["Sb", "2a", 0, 0, 0]], "relaxed_in": "r²SCAN", "starting_structure": "a calculated one from the Alexandria database"}, "ground_state": {"method": "r²SCAN", "program": "our DFT code", "energy_above_hull_meV_per_atom": 47, "magnetic_order": "ferromagnetic"}, "notes_on_the_results": {"notes": ["A run for this analysis departs from the ground state's: a moment differs by 0.91 μB. So one of the two isn't converged, or they are in different states. For that reason its figures, which follow, don't count as the crystal's values.", "Bader charges, in e, as each element's mean: Ba +0.96, Pd −1.42 and Sb −2.03.", "The density has maxima away from the nuclei, whose 0.90 electrons per formula unit belong to no atom.", "The atoms' regions have mean volumes, in Å³, of: Ba 35.9, Pd 36.1 and Sb 68.8. They leave out 3% of the cell, where the density is under 0.001 electrons per bohr³ or belongs to no atom.", "The remaining notes are on the crystal's structure and ground state.", "In its magnetic order, a distortion strains the crystal by up to 0.2% and shifts atoms by up to 0.03 Å, which is averaged out in the structure that is given."]}, "run_times": {"this_property": ["Our DFT code, r²SCAN single point with Bader charges, 2 runs (19 atoms, 5×5×5 k-mesh, spin-polarised): 3.5 to 8.4 min each on 16 vCPUs (Intel Xeon)."]}}